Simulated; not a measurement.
{"formula": "Ba6RhPd2Ag", "space_group": "R3", "property": "magnetic moments under pressure", "method": {"name": "r²SCAN, from cells of slightly less and more volume with the shape and atoms relaxed, at 0 K", "program": "dft", "known_error": "In our tests of r²SCAN on three strongly magnetic metals, the net moment's fall with pressure was within 12% of the measured one in two of them, but three times too small in YFe₂, and in 29 crystals whose d ln m/d ln V was 1 or more, another meta-GGA found no magnetic order in half, and typically differed by a factor of two in the rest."}, "notes": ["The remaining notes are on the crystal's structure and ground state.", "r²SCAN can give a metal moments that are too large, or that the real one lacks, and can choose the wrong order."], "caution": "The crystal's structure or ground state is in some doubt; see the notes after the results.", "structure": {"cell": {"a": 7.964, "c": 21.649}, "sites": [["Ba", "9b", 0.0016, 0.6534, 0], ["Ba", "9b", 0.007, 0.3659, 0.1749], ["Rh", "3a", 0, 0, 0.6019], ["Pd", "3a", 0, 0, 0.2341], ["Pd", "3a", 0, 0, 0.7471], ["Ag", "3a", 0, 0, 0.1003]], "relaxed_in": "r²SCAN", "starting_structure": "a calculated one from the Alexandria database"}, "values": {"log_moment_slope_with_log_volume": -1.03, "hydrostatic_bulk_modulus_GPa": 19.0}, "ground_state": {"method": "r²SCAN", "program": "dft", "energy_above_hull_meV_per_atom": 47, "magnetic_order": "ferromagnetic", "kind_of_order_is_decided_in_this_method": false}, "notes_on_the_results": {"notes": ["With 2% less and more volume (steps of 0.02 in ln V), and the shape and atoms relaxed, in the same magnetic order, the pressure changes by +0.40 and −0.36 GPa, which is a bulk modulus of 19.0 GPa. Each 1% of volume changes a by 0.32% and c by 0.36%.", "The integral of the spin density's size, which is 0.12 μB per atom, changes by +1.84% when squeezed and by −2.27% when stretched, so d ln m/d ln V is −1.03. The net moment changes by +0.008 and −0.007 μB per formula unit.", "The remaining notes are on the crystal's structure and ground state.", "The magnetic order is undecided, since no order with opposed spins was tried."]}, "run_times": {"this_property": ["r²SCAN relaxation in a fixed cell, 5 runs (10 atoms, 245 k-points, spin-polarised): from 49 s (1 step) to 1.9 min (5 steps) on 16 vCPUs, summing to 6.9 min."]}}